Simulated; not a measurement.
{"formula": "Na3Cr3SiS8", "space_group": "R-3m", "property": "relaxed structure and formation energy", "method": {"name": "r²SCAN", "program": "dft", "known_error": "On compounds other than oxides and halides in our tests, it missed measured formation enthalpies by 0.06 eV per atom and volumes by 1.6% on average. Its competing phases and elements may have used any of our builds. Put on one zero, their energies agreed within 0.13 meV per atom in nine of ten, but about one magnetic run in fifty ended in another state."}, "notes": ["A learned potential took the relaxation's first steps, and DFT finished it. No distortion of lower symmetry was looked for, except any that an order of spins or orbitals brings, so the crystal may be unstable against one.", "The hull is built from a list of measured and predicted phases of these elements, in the same method. Most of those were relaxed by a learned potential and then loosely by DFT, which in a few left the potential's cell as it was.", "In our tests the cohesive energies of 22 transition metals missed by 0.4 eV per atom on average, and a compound carries its elements' errors in proportion.", "A label such as S1 counts that element's sites, in the structure's order.", "Our list of phases has no other structure of this formula, so none was compared.", "Its gap is called direct or indirect in the zone of the magnetic cell, which is twice as large as the crystal's primitive cell and folds its bands.", "r²SCAN can choose the wrong magnetic order, or give one to a crystal that really has none."], "caution": "Some of these results are doubtful; see the notes after them.", "structure": {"cell": {"a": 6.984, "c": 19.878}, "sites": [["Na", "9d", 0.5, 0, 0.5], ["Cr", "9e", 0.5, 0, 0], ["Si", "3a", 0, 0, 0], ["S", "6c", 0, 0, 0.2666], ["S", "18h", 0.1609, 0.8391, 0.0646]], "relaxed_in": "r²SCAN", "before_relaxation": {"source": "a calculated one from the Alexandria database", "space_group": "R-3m", "cell": {"a": 7.019, "c": 19.995}, "sites": [["Na", "9d", 0.5, 0, 0.5], ["Cr", "9e", 0.5, 0, 0], ["Si", "3a", 0, 0, 0], ["S", "6c", 0, 0, 0.268], ["S", "18h", 0.1612, 0.8388, 0.0639]]}}, "values": {"formation_energy_eV_per_atom": -1.157, "energy_above_hull_meV_per_atom": 13, "cohesive_energy_eV_per_atom": 3.96, "band_gap_eV": 1.66, "gap_is_direct": true, "least_direct_gap_eV": 1.66, "density_g_per_cm3": 3.02, "volume_Å3_per_atom": 18.66, "magnetic_order": "antiferromagnetic", "kind_of_order_is_decided_in_this_method": true, "net_moment_μB_per_formula_unit": 0.0, "dimensions_of_bonding": 3, "is_polar": false, "nearest_neighbours_Å": {"Si–S": 2.33, "Cr–S": 2.41, "Na–S": 2.83}, "neighbours": {"Na": "6 S (2 at 2.83 and 4 at 2.84 Å)", "Cr": "6 S (2 at 2.41 and 4 at 2.42 Å) [CrS₆ octahedron, angles 83 to 97°]", "Si": "6 S at 2.33 Å [SiS₆ octahedron]", "S1": "3 Cr at 2.41 Å and 3 Na at 2.83 Å", "S2": "1 Si at 2.33 Å, 2 Cr at 2.42 Å and 2 Na at 2.84 Å"}, "shortest_distances_of_other_pairs_Å": {"Na–Na": 3.49, "Cr–Cr": 3.49, "Cr–Si": 3.49, "Na–Cr": 3.88, "Na–Si": 3.88}, "lowest_mixture_of_other_formulas": [{"formula": "NaCrS2", "space_group": "R-3m", "share_of_atoms": 0.533, "formation_energy_eV_per_atom": -1.269, "structure_is_from": "the Materials Project"}, {"formula": "Na2Si2S5", "space_group": "Cmcm", "share_of_atoms": 0.3, "formation_energy_eV_per_atom": -1.066, "structure_is_from": "the Materials Project"}, {"formula": "Cr2S3", "space_group": "R-3", "share_of_atoms": 0.167, "formation_energy_eV_per_atom": -1.044, "structure_is_from": "the Materials Project"}], "energy_above_that_mixture_meV_per_atom": 13}, "notes_on_the_results": {"notes": ["Through its 6 S, Na shares edges with 4 Na, 4 Cr and 2 Si, and corners with 6 Cr. Through its 6 S, Cr shares edges with 4 Na, 4 Cr and 2 Si, and corners with 6 Na. Through its 6 S, Si shares edges with 6 Na and 6 Cr.", "The formation energy is relative to bcc Na, antiferromagnetic bcc Cr, diamond Si and orthorhombic S₈.", "In its magnetic order, a distortion strains the crystal by up to 0.3% and shifts atoms by up to 0.03 Å, which is averaged out in the structure that is given.", "Without a U, the gap in r²SCAN of a compound with moments on an open d shell can be several times too narrow."]}, "run_times": {"relaxation_and_ground_state": ["The learned potential PET-OMat, first guess at the structure, which DFT may not use (15 atoms): 7 s on 4 vCPUs (AMD EPYC).", "r²SCAN single point, 6 runs: from 5 s (15 atoms, 50 k-points, spin-polarised, light settings) to 21 s (30 atoms, 25 k-points, spin-polarised, light settings) on 4 vCPUs, summing to 76 s.", "r²SCAN single point, 6 runs (spin-polarised): from 8 s (15 atoms, 162 k-points) to 53 s (30 atoms, 100 k-points) on 16 vCPUs, summing to 2.1 min.", "r²SCAN relaxation, 2 runs (spin-polarised): 10 s (15 atoms, 108 k-points, 6 steps) and 28 s (30 atoms, 18 k-points, 5 steps) on 16 vCPUs (Intel Xeon).", "r²SCAN single point with band energies, 2 runs (30 atoms, 100 k-points, spin-polarised): 60 s (bands at 11 k-points) and 91 s (bands at 55 k-points) on 16 vCPUs (Intel Xeon).", "Together these used 90 vCPU-minutes."]}}